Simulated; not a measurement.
{"series": "HCOOH* + F* → HCOO* + HF* on Mo(110)", "what_changes": "the layer that covers the face", "about": "These values are gathered from the members' own records, and the series may have further members that aren't given here. A pair of members is compared in the methods that have both. The methods disagree on it if two put it in opposite orders, each by more than any stated margin, and it's otherwise too close to tell if one is within that margin. Signs are counted likewise. A percentage is null where the mean size is within the margin. Agreement between methods doesn't show that they're right.", "quantities": [{"quantity": "the top above the reactants, in eV", "methods_and_checks": ["Plane-wave PAW DFT. rev-vdW-DF2 made the structures and vibrations, from starts that learned potentials proposed, and r²SCAN+rVV10, optB88-vdW and RPBE are single points on those structures. optB88-vdW is close kin to rev-vdW-DF2, so their agreement shows little. RPBE has no dispersion, so it binds large fragments too weakly, to the slab and to each other. A star marks what is adsorbed. Energies are electronic, with no zero-point energy unless they say so. PET-MAD ran with D3 dispersion. A covered cell keeps its whole layer, and no barrier to getting through that is counted. Against 15 barriers of small molecules on Ru, Rh, Ir and NiAl, derived from measurements (three are those of functionals that match molecular beams, one of them RPBE), the mean absolute error was 0.41 eV (46% of the mean size) in rev-vdW-DF2, 0.50 (55%) in r²SCAN+rVV10, 0.35 (39%) in optB88-vdW and 0.16 (18%) in RPBE. On average rev-vdW-DF2 put the 7 from the gas 0.56 eV (77%) too low, the 5 splittings on the surface 0.29 eV (31%) too low and the 3 recombinations 0.28 eV (22%) too high. In rev-vdW-DF2, 29 differences between them of over 0.2 eV (0.87 on average) were 58% off, and 86% had the right sign. So rev-vdW-DF2 missed our pass mark (0.2 eV and 25%, with differences under 50% off and 85% right in sign). RPBE met it. Trends between faces are barely tested. No measured case had a halogen, a precursor or a large ligand, or was on Mo or a silicide. That check is of clean faces. Among spectators only two values were checked, water's binding among O on Ru and CO's barrier to burning among O on Rh (with 0.44 of a layer, against the measured 0.5), and the mean absolute error was 0.18 eV (20% of the mean size) in rev-vdW-DF2, 0.33 (37%) in r²SCAN+rVV10, 0.18 (21%) in optB88-vdW and 0.27 (30%) in RPBE. These are too few for a pass."], "members": [{"member": "none", "r²SCAN+rVV10": 0.43, "optB88-vdW": 0.4, "RPBE": 0.38}, {"member": "F*, 8 in the cell, or 7.1 a nm²", "note": "Its own record lists doubts. ", "rev-vdW-DF2": 0.4, "r²SCAN+rVV10": 0.46, "optB88-vdW": 0.42, "RPBE": 0.47}, {"member": "F*, 12 in the cell, or 10.7 a nm²", "note": "Its own record lists doubts. ", "rev-vdW-DF2": 0.51, "r²SCAN+rVV10": 0.54, "optB88-vdW": 0.55, "RPBE": 0.68}]}]}